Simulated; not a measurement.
{"formula": "Cs3BiPa2O9", "space_group": "P-3m1", "property": "refractive index and optical absorption", "method": {"name": "r²SCAN by independent particles, moved to HSE06's gap, without excitons, local fields, phonons or spin–orbit coupling", "program": "dft", "known_error": "In our tests on 54 crystals with direct gaps over 1.2 eV, it missed the refractive index measured below the gap by 3% on average, while Abbe numbers were about a quarter too high, and absorption near the edge was often only half the measured."}, "notes": ["If p, d or f levels of Bi and Pa form a band edge, spin–orbit coupling mixes them, which can brighten a weak or forbidden transition, though not one that parity forbids. r²SCAN misplaces the f levels of Pa, so the transitions from or to them are unreliable.", "The onsets share the error of HSE06's gap. In our three tests on gaps that end in an empty f level, HSE06 without spin–orbit coupling lay 0 to 1.1 eV above the measured optical gap.", "The remaining notes are on the crystal's structure and ground state.", "Few compounds of Pa have been made, so a missing competing phase is likelier than usual.", "Where empty 5f levels set the gap, that in r²SCAN can be far narrower than a hybrid functional's, and we haven't tested it against measurement.", "With spin–orbit coupling a gap in r²SCAN is usually too narrow, so it needn't be nearer the real one than the gap without."], "caution": "Some of these results are doubtful; see the notes after them.", "values": {"refractive_index_at_long_wavelengths": 2.21, "electronic_permittivity": 4.87, "refractive_index_at_589_nm": 2.34, "refractive_index_at_589_nm_by_polarisation": {"across c": 2.35, "along c": 2.34}, "birefringence_at_long_wavelengths": 0.006, "birefringence_at_589_nm": 0.007, "abbe_number": null, "onset_of_direct_absorption_at_1_per_μm_eV": 2.73, "onset_above_band_gap_eV": 0.16, "onset_of_direct_absorption_at_10_per_μm_eV": 2.85, "direct_absorption_at_589_nm_per_μm": 0, "efficiency_of_an_ideal_solar_cell_0.5_μm_thick_by_direct_absorption_percent": 7.6}, "structure": {"cell": {"a": 6.197, "c": 7.592}, "sites": [["Cs", "1a", 0, 0, 0], ["Cs", "2d", "1/3", "2/3", 0.3351], ["Bi", "1b", 0, 0, 0.5], ["Pa", "2d", "1/3", "2/3", 0.829], ["O", "3e", 0.5, 0, 0], ["O", "6i", 0.1651, 0.8349, 0.6651]], "relaxed_in": "r²SCAN", "starting_structure": "a calculated one from the Alexandria database"}, "ground_state": {"method": "r²SCAN", "program": "dft", "energy_above_hull_meV_per_atom": 18, "magnetic_order": "none"}, "notes_on_the_results": {"notes": ["Every transition is moved up by 0.93 eV, which makes the least direct gap 2.73 eV, as in HSE06. The band gap in HSE06 is 2.57 eV, and without phonons nothing is absorbed between the two.", "The transition across r²SCAN's least direct gap, at K, is weak: its Kane energy 2|p|²/m is 0.24 eV, as a mean over polarisations (0.00 across c and 0.73 along c). The first transition at that point whose mean Kane energy is 1 eV or more lies 0.68 eV higher.", "The polarisations' onsets lie close together: their spread, from where one reaches 1 per μm to where all do, is 0.06 eV.", "Up to 10 eV, the mean ε₂, smoothed by 0.1 eV, has 5 peaks, of which the lowest in energy and the most prominent are 2.7 at 3.3 eV, 4.1 at 5.1 eV, 5.4 at 6.4 eV and 4.1 at 9.0 eV.", "The mean index rises by 0.1819 from 656 to 486 nm, for an Abbe number of 7.4, which doesn't count, since the crystal absorbs at or near those wavelengths.", "Sunlight (AM1.5G) offers 5.4 mA/cm² above the band gap of 2.57 eV, of which a film 500 nm thick on a mirror, with no reflection at its front, absorbs 3.7 by direct transitions. With only the radiative loss of a perfect absorber with that gap, a film's efficiency would be 7.6%.", "Spin–orbit coupling, which is left out, narrows the least direct gap by 0.15 eV, and may move the onsets by as much. A solar cell's efficiency could be far from this one."]}, "run_times": {"this_property": ["HSE06 single point with band energies (15 atoms, 36 k-points, bands at 4 k-points): 85 s on 16 vCPUs (Intel Xeon).", "r²SCAN single point with independent-particle optics (15 atoms, 100 k-points, 137 bands, k·p interpolation between the k-points): 1.7 min on 4 vCPUs (Intel Xeon).", "r²SCAN single point with independent-particle optics (15 atoms, 100 k-points, 1 k-point for the optics, 47 empty bands): 27 s on 4 vCPUs (Intel Xeon).", "Together these used 31 vCPU-minutes."]}}